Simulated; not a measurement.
{"stack_from_the_bottom_up": "Cu(111) | Nb-terminated Nb3Al(001)", "subject": "The electrical resistance and the adhesion of a clean, sharp join of two conductors, as at the floor of a via in a chip's wiring.", "series": ["Sharp joins with Cu(111) (what changes is the other conductor, and with it the match of the lattices)", "Sharp joins with Nb-terminated Nb3Al(001) (what changes is the other conductor, and with it the match of the lattices)"], "method": {"structure": "Plane-wave PAW r²SCAN in our DFT code, at 0 K, with a smooth cutoff centred on 450 eV and no spin–orbit coupling. The slab has 120 atoms and 82 Å², with vacuum beyond it and a dipole correction. Its crystals share one plane lattice, at which each bulk was relaxed along the normal. Each lead's outer planes keep that bulk's spacing, and the upper ones move as one block. The rest was relaxed with 10 k-points in the plane and 0.2 eV of Gaussian smearing, without spin.", "search": "The learned potentials PET-MAD-XS and PET-MAD proposed forms, in 720 relaxations and short anneals. Those varied each crystal's translation and twin, and the number of each lead's atoms at its face (by whole formula units), which come from or go to its bulk. 2 of 2 independent searches ended within 0.01 J/m² of PET-MAD's lowest. r²SCAN relaxed 7 forms, and the lowest that kept both leads' crystals whole is given, whose start PET-MAD had put 0.04 J/m² over its own. The faces, their terminations and orientation, and the repeat were chosen, and not searched. The interfaces were kept sharp, so mixing and reaction weren't tried.", "resistance": "Landauer transmission at zero bias between two semi-infinite perfect crystals, from plane-wave PAW DFT in our DFT code, in r²SCAN, PBEsol and LAK (the meta-GGA of Lebeda, Aschebrock and Kümmel), all on one structure. The junction's potential comes from a slab of 267 atoms, with about 15 Å or more of each crystal, k-points that span 38 Å or more, a Gaussian smearing of 0.1 eV and no search for lower electronic states. Each crystal's potential comes from a bulk run of its own. The plane waves fade out smoothly around 450 eV in r²SCAN, 360 eV in PBEsol and 570 eV in LAK. The conductance per area, G, is averaged over the electrons' energies at 300 K, with the atoms at rest, and is summed over 72 inequivalent k-points in r²SCAN, on a fixed mesh of 14×10. With G₁ and G₂ the perfect crystals' ballistic conductances, the specific resistance is 1/G − (1/G₁ + 1/G₂)/2, a formula that takes the arriving electrons' directions to be randomised. 1 fΩ m² is 10⁻¹⁵ Ω m².", "adhesion": "The work of adhesion parts two materials. A bare lead is left with a perfect, pure face, for which any atoms come from or go to its bulk. Each half keeps the stack's plane lattice, and was shaken and relaxed by r²SCAN, with no search for reconstructions. The energies are single points with 20 k-points and 0.15 eV of smearing, extrapolated to none, each with a search for lower electronic states, which tries other magnetic orders in r²SCAN only. PBEsol and RPBE use r²SCAN's structures, scaled evenly to their own mean volume of the two leads."}, "checks_and_errors": {"resistance": "This method missed its lab check. On sharp joins of 27 pairs of elemental metals, the main method differed from the resistances measured in cold, mostly sputtered multilayers by a factor of 1.8 on average, with 16 too high, and several off by over threefold. A magnet counted by a quarter of the sum of its two spins' resistances. Without the 4 pairs that mix most in those samples the mean factor was 1.6. Where two pairs' measurements differ by over 75%, it ordered them rightly 83% of the time. Through a layer of h-BN it was many orders of magnitude under the one measurement, whose transferred sheet may not have been in clean contact. We found no usable measurement for a conducting liner, a residue or a compound's join. As a second code, SIESTA with TBtrans repeated 88 of our smaller junctions in PBEsol, on the same structures and by the same formula. Of those, 53 had a liner or residue, and 81 were drawn at random. It gave no result on 2 more. It hadn't finished 2 more. Our DFT code's whole resistance differed from SIESTA's by a median 1.9%, and by at most 17%.", "adhesion": "Works of adhesion missed our lab check, on 12 similar pairs, nearly all with Cu. Clean cells at 0 K differed from the measurements, most of which were made hot, by 99% of their size on average (10 too high).", "our_tests_of_these_stacks": "In 12 stacks, longer leads with refined k-points moved the resistance by under 4%, but by 9% through graphene. In eight, denser k-points moved the work by under 1%. Relaxing 4 Å more of each lead moved the work by up to 3%, and the resistance by up to 4% in six joins and by 5, 9 and 21% through three crystalline films. In 12 joins drawn at random, a search of twice the effort from another seed found a form over 0.01 J/m² lower once, by 0.02 J/m². Another orientation can change both values far more. ", "limits": "A real join is often rough, mixed or contaminated. A small repeat has no widely spaced misfit dislocations, and fixes the crystals' orientation and strain."}, "layers_in_r²SCAN": {"lower Cu": {"crystal": "fcc", "surface_cells": 15, "principal_strains_in_the_plane_percent": [0.2, -1.7], "strain_along_the_normal_percent": 0.5}, "upper Nb3Al": {"crystal": "A15", "surface_cells": 3, "principal_strains_in_the_plane_percent": [1.7, -0.2], "strain_along_the_normal_percent": -0.7, "least_angle_between_its_closest_rows_and_those_of_the_crystal_below_deg": 16}, "atoms_added_to_the_lower_and_the_upper_lead's_perfect_face": [-3, 0]}, "resistance": {"by_method": {"r²SCAN": {"specific_resistance_fOhm_m2": 1.29, "conductance_per_fOhm_m2": 0.4296, "perfect_crystal's_ballistic_conductance_per_fOhm_m2": {"lower Cu": 1.12, "upper Nb3Al": 0.85}, "percent_of_channels_reflected": {"lower Cu": 61.5, "upper Nb3Al": 49.5}, "percent_that_must_reflect_for_want_of_a_channel_at_the_same_wavevector_of_this_cell": {"lower Cu": 24.0, "upper Nb3Al": 0.0}, "change_in_the_resistance_on_every_other_k_point_percent": -1.9}, "PBEsol": {"specific_resistance_fOhm_m2": 1.27, "conductance_per_fOhm_m2": 0.4339, "perfect_crystal's_ballistic_conductance_per_fOhm_m2": {"lower Cu": 1.12, "upper Nb3Al": 0.859}, "percent_of_channels_reflected": {"lower Cu": 61.1, "upper Nb3Al": 49.5}, "percent_that_must_reflect_for_want_of_a_channel_at_the_same_wavevector_of_this_cell": {"lower Cu": 24.0, "upper Nb3Al": 1.0}, "change_in_the_resistance_on_every_other_k_point_percent": -0.9}, "LAK": {"specific_resistance_fOhm_m2": 1.3, "conductance_per_fOhm_m2": 0.4292, "perfect_crystal's_ballistic_conductance_per_fOhm_m2": {"lower Cu": 1.12, "upper Nb3Al": 0.86}, "percent_of_channels_reflected": {"lower Cu": 61.5, "upper Nb3Al": 50.1}, "percent_that_must_reflect_for_want_of_a_channel_at_the_same_wavevector_of_this_cell": {"lower Cu": 23.0, "upper Nb3Al": 0.0}, "change_in_the_resistance_on_every_other_k_point_percent": -1.5}}, "range_across_methods_as_percent_of_their_mean": 2.0, "what_it_adds_to_a_via_of_10_by_10_nm_in_r²SCAN_ohm": 12.9, "specific_resistance_if_the_join_scattered_every_electron_at_random_from_r²SCAN's_leads_fOhm_m2": 1.04}, "adhesion": {"lower Cu | upper Nb3Al": {"work_of_adhesion_J_m2": {"r²SCAN": 3.32, "PBEsol": 3.55, "RPBE": 2.66}, "work_functions_of_the_parted_faces_in_r²SCAN_eV": {"lower half": 4.89, "upper half": 3.64}}}, "other_low_forms": [{"r²SCAN_energy_over_the_given_form_J_m2": 0.015, "atoms_added_to_the_lower_and_the_upper_lead's_perfect_face": [-6, 0], "r²SCAN_specific_resistance_fOhm_m2": 1.53}], "bonds_and_charges_in_r²SCAN": {"lower Cu | upper Nb3Al": {"spacing_of_the_two_first_layers_A": 0.77, "their_ranges_of_heights_A": [0.31, 0.3], "pairs_of_the_two_materials": {"Cu-Al": {"shortest_A": 2.47, "within_3.04_A": {"per_nm2": 7.3, "mean_A": 2.61}}, "Cu-Nb": {"shortest_A": 2.52, "within_3.32_A": {"per_nm2": 52.5, "mean_A": 2.82}}}, "atoms_at_the_interface": {"lower Cu": {"Cu": {"atoms": 12, "mean_bader_charge_e": -0.37, "mean_hirshfeld_moment_muB": 0.0}}, "upper Nb3Al": {"Nb": {"atoms": 3, "mean_bader_charge_e": 0.69, "mean_hirshfeld_moment_muB": -0.02}}}}, "the leads' deeper relaxed planes": {"lower Cu": {"Cu": {"atoms": 30, "mean_bader_charge_e": -0.01, "mean_hirshfeld_moment_muB": 0.0}}, "upper Nb3Al": {"Al": {"atoms": 6, "mean_bader_charge_e": -0.02, "mean_hirshfeld_moment_muB": 0.0}, "Nb": {"atoms": 18, "mean_bader_charge_e": 0.16, "mean_hirshfeld_moment_muB": 0.0}}}, "net_bader_charge_e_per_nm2": {"lower Cu": -5.8, "upper Nb3Al": 5.8}}, "notes": ["In r²SCAN, PBEsol and LAK: a crystal's potential in the slab strays from its bulk's by over 0.15 eV somewhere, so the slab may be too short.", "r²SCAN found moments of up to 0.5 μB in the stack and 1.3 μB in the upper half, counting the slab's far faces.", "RPBE found moments of up to 0.3 μB in the stack and 0.3 μB in the upper half, counting the slab's far faces."], "structure": {"about": "The relaxed slab. Its first 30 atoms and its next 21 are perfect crystal, which the lower and the upper lead continue.", "cell_A": [[7.4584, 0.0, 0.0], [-3.7292, 10.9728, 0.0], [0.0, 0.0, 32.0]], "atoms_A": [["Cu", 2.486, 3.016, 8.575], ["Cu", 1.243, 5.211, 8.575], ["Cu", 0.0, 7.406, 8.575], ["Cu", -1.243, 9.6, 8.575], ["Cu", 1.243, 0.822, 8.575], ["Cu", 0.0, 3.016, 8.575], ["Cu", -1.243, 5.211, 8.575], ["Cu", -2.486, 7.406, 8.575], ["Cu", 3.729, 9.6, 8.575], ["Cu", 6.215, 0.822, 8.575], ["Cu", 4.972, 3.016, 8.575], ["Cu", 3.729, 5.211, 8.575], ["Cu", 2.486, 7.406, 8.575], ["Cu", 1.243, 9.6, 8.575], ["Cu", 3.729, 0.822, 8.575], ["Cu", 1.243, 3.771, 6.5], ["Cu", 0.0, 5.965, 6.5], ["Cu", -1.243, 8.16, 6.5], ["Cu", -2.486, 10.354, 6.5], ["Cu", 0.0, 1.576, 6.5], ["Cu", -1.243, 3.771, 6.5], ["Cu", 4.972, 5.965, 6.5], ["Cu", 3.729, 8.16, 6.5], ["Cu", 2.486, 10.354, 6.5], ["Cu", 4.972, 1.576, 6.5], ["Cu", 3.729, 3.771, 6.5], ["Cu", 2.486, 5.965, 6.5], ["Cu", 1.243, 8.16, 6.5], ["Cu", 0.0, 10.354, 6.5], ["Cu", 2.486, 1.576, 6.5], ["Al", 1.037, 3.479, 22.231], ["Al", 1.037, 10.794, 22.231], ["Al", 4.767, 7.136, 22.231], ["Nb", 0.063, 6.24, 22.231], ["Nb", 3.793, 2.582, 22.231], ["Nb", 3.793, 9.897, 22.231], ["Nb", 5.741, 4.375, 22.231], ["Nb", 2.011, 0.718, 22.231], ["Nb", 2.011, 8.033, 22.231], ["Nb", 2.902, 5.308, 23.518], ["Nb", 6.631, 1.65, 23.518], ["Nb", -0.827, 8.965, 23.518], ["Al", 1.037, 7.136, 24.805], ["Al", 4.767, 3.479, 24.805], ["Al", -2.692, 10.794, 24.805], ["Nb", 2.011, 2.582, 24.805], ["Nb", 2.011, 9.897, 24.805], ["Nb", -1.718, 6.24, 24.805], ["Nb", 0.063, 4.375, 24.805], ["Nb", 3.793, 0.718, 24.805], ["Nb", 3.793, 8.033, 24.805], ["Cu", 3.828, 9.393, 14.636], ["Cu", 4.972, 3.015, 14.735], ["Cu", 1.195, 5.154, 14.778], ["Cu", 2.556, 7.306, 14.646], ["Cu", 3.766, 0.757, 14.943], ["Cu", 2.407, 2.818, 14.845], ["Cu", -0.01, 3.055, 14.928], ["Cu", 0.121, 7.34, 14.691], ["Cu", 1.38, 9.529, 14.884], ["Cu", -1.252, 5.207, 14.73], ["Cu", -2.443, 7.266, 14.725], ["Cu", 1.32, 0.586, 14.664], ["Cu", 4.981, 1.491, 12.783], ["Cu", 3.696, 3.704, 12.768], ["Cu", 2.469, 5.863, 12.689], ["Cu", 1.266, 8.139, 12.667], ["Cu", 0.003, 10.279, 12.864], ["Cu", 2.509, 1.488, 12.705], ["Cu", 1.238, 3.687, 12.735], ["Cu", -0.01, 5.9, 12.657], ["Cu", -1.238, 8.102, 12.74], ["Cu", -2.451, 10.246, 12.644], ["Cu", 0.003, 1.528, 12.8], ["Cu", -1.24, 3.694, 12.71], ["Cu", 4.924, 5.853, 12.71], ["Cu", 3.75, 8.047, 12.606], ["Cu", 2.508, 10.322, 12.76], ["Cu", 3.739, 2.257, 10.66], ["Cu", 2.481, 4.436, 10.642], ["Cu", 1.239, 6.656, 10.627], ["Cu", -0.005, 8.857, 10.66], ["Cu", 2.508, 0.06, 10.645], ["Cu", 1.247, 2.248, 10.653], ["Cu", -0.001, 4.439, 10.636], ["Cu", -1.256, 6.646, 10.639], ["Cu", -2.477, 8.834, 10.607], ["Cu", 0.0, 0.075, 10.656], ["Cu", 6.218, 2.243, 10.663], ["Cu", 4.967, 4.437, 10.649], ["Cu", 3.721, 6.623, 10.608], ["Cu", 2.491, 8.86, 10.625], ["Cu", 4.971, 0.063, 10.675], ["Nb", 3.563, 5.085, 15.633], ["Nb", 6.345, 0.822, 15.338], ["Nb", -1.122, 9.409, 15.636], ["Al", 1.205, 3.592, 17.048], ["Al", 0.936, 10.7, 17.208], ["Al", 4.791, 7.168, 17.181], ["Nb", 0.08, 6.267, 17.138], ["Nb", 3.898, 2.52, 17.176], ["Nb", 3.768, 9.911, 17.218], ["Nb", 5.735, 4.295, 17.176], ["Nb", 1.958, 0.759, 17.22], ["Nb", 1.933, 7.993, 17.134], ["Nb", 2.964, 5.362, 18.32], ["Nb", 6.608, 1.588, 18.231], ["Nb", -0.855, 8.939, 18.35], ["Al", 1.043, 7.128, 19.68], ["Al", 4.78, 3.463, 19.696], ["Al", -2.703, 10.797, 19.711], ["Nb", 1.987, 2.58, 19.626], ["Nb", 1.987, 9.891, 19.678], ["Nb", -1.708, 6.2, 19.682], ["Nb", 0.112, 4.372, 19.602], ["Nb", 3.799, 0.725, 19.695], ["Nb", 3.794, 8.043, 19.681], ["Nb", 2.926, 5.289, 20.938], ["Nb", 6.637, 1.644, 20.94], ["Nb", -0.841, 8.971, 20.962]]}, "run_times": ["r²SCAN relaxation of a bulk crystal, in our DFT code (1 atoms): 5 s on 8 vCPUs (AMD EPYC).", "r²SCAN relaxation of a bulk crystal, in our DFT code (8 atoms): 6 s on 16 vCPUs (AMD EPYC).", "r²SCAN relaxation of the bulk crystals on their common plane lattice, in our DFT code (8 atoms): 44 s on 16 vCPUs (AMD EPYC).", "search for the stack's forms with the learned potentials PET-MAD-XS and PET-MAD, 2 runs (117 atoms): 955 to 1,085 s each on 16 vCPUs (AMD EPYC, Intel Xeon).", "r²SCAN relaxation of the stack, in our DFT code, 7 runs (117 to 120 atoms): 383 to 1,531 s each on 16 vCPUs (AMD EPYC, Intel Xeon).", "r²SCAN single point of a strained bulk crystal, in our DFT code (1 atoms): 27 s on 16 vCPUs (AMD EPYC).", "r²SCAN single point, in our DFT code, 2 runs (117 to 120 atoms): 110 to 119 s each on one H100.", "r²SCAN relaxation of one of the parted halves, in our DFT code, 3 runs (48 to 75 atoms): 77 to 308 s each on 16 vCPUs (AMD EPYC, Intel Xeon).", "r²SCAN single point, in our DFT code, 3 runs (48 to 75 atoms): 631 to 1,180 s each on 16 vCPUs (AMD EPYC, Intel Xeon).", "PBEsol relaxation of a bulk crystal, in our DFT code (1 atoms): 5 s on 8 vCPUs (AMD EPYC).", "PBEsol relaxation of a bulk crystal, in our DFT code (8 atoms): 8 s on 16 vCPUs (AMD EPYC).", "PBEsol single point, in our DFT code, 2 runs (48 to 75 atoms): 328 to 417 s each on 16 vCPUs (AMD EPYC 9755, Intel Xeon).", "RPBE relaxation of a bulk crystal, in our DFT code (1 atoms): 5 s on 8 vCPUs (AMD EPYC).", "RPBE relaxation of a bulk crystal, in our DFT code (8 atoms): 9 s on 16 vCPUs (AMD EPYC).", "RPBE single point, in our DFT code, 2 runs (48 to 75 atoms): 370 to 904 s each on 16 vCPUs (Intel Xeon, Intel Xeon 6975P-C).", "PBEsol single point, in our DFT code (120 atoms): 35 s on one H100.", "RPBE single point, in our DFT code (120 atoms): 32 s on one H100.", "PBEsol single point of a strained bulk crystal, in our DFT code (1 atoms): 23 s on 16 vCPUs (AMD EPYC).", "RPBE single point of a strained bulk crystal, in our DFT code (1 atoms): 27 s on 16 vCPUs (Intel Xeon 6975P-C).", "r²SCAN transmission in our DFT code, 2 runs (264 to 267 atoms): 183 to 187 s each on one H100.", "PBEsol transmission in our DFT code (267 atoms): 148 s on one H100.", "LAK transmission in our DFT code (267 atoms): 217 s on one H100."]}